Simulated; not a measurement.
{"formula": "Zr3CoNiRhAl3", "space_group": "P-6", "property": "electric field gradients and quadrupole couplings", "method": {"name": "r²SCAN", "program": "our DFT code", "known_error": "In our tests on 74 crystals, none a known magnet or with a U, 83 quadrupole couplings lay typically 10% from the measured ones, but small ones can be far off, and in four salts with nearly degenerate d orbitals Fe's Mössbauer splittings were mostly 1.6 to 3 times too large."}, "notes": ["The gradients are for atoms at rest. Vzz is the tensor's principal value of largest size. A coupling is the size of eQVzz/h, for the isotope's tabulated quadrupole moment Q (Stone, IAEA, INDC(NDS)-0833, 2021).", "The gradient at Ni is less sure than the known error says. In our repeats of gradients over 0.3 × 10²¹ V/m² that passed our other checks, our DFT code's and VASP's sizes differed by over a quarter at 17 of 48 sites of Ni and 12 of 44 of Ir, against 4% of all others.", "The gradients are those of the magnetic state, whose order, uneven filling of the orbitals or slight distortion can give a site a gradient or an asymmetry that the structure's symmetry forbids. Where it makes a site's atoms differ, the largest is given. An NQR line leaves out the hyperfine field of that order, which would split it.", "The remaining notes are on the crystal's structure and ground state.", "r²SCAN puts the magnetic metals Cr, Fe and Co too low in energy beside many of their compounds, so one that has been made can seem unstable, most of all where that element is among its competing phases.", "r²SCAN can give a metal moments that are too large, or that the real one lacks, and can choose the wrong order."], "caution": "Some of these results are doubtful; see the notes after them.", "values": {"sites": {"Zr": {"Vzz_1e21_V_per_m2": 4.76, "asymmetry": 0.5, "isotope": "91Zr", "quadrupole_coupling_size_MHz": 20.3, "highest_NQR_line_MHz": 5.82}, "Co": {"Vzz_1e21_V_per_m2": 9.63, "asymmetry": 0.0, "isotope": "59Co", "quadrupole_coupling_size_MHz": 97.8, "highest_NQR_line_MHz": 21.0}, "Ni": {"Vzz_1e21_V_per_m2": 3.02, "asymmetry": 0.0, "isotope": "61Ni", "quadrupole_coupling_size_MHz": 11.8, "highest_NQR_line_MHz": 5.91}, "Rh": {"Vzz_1e21_V_per_m2": 18.1, "asymmetry": 0.0}, "Al": {"Vzz_1e21_V_per_m2": 0.95, "asymmetry": 0.48, "Vzz_axis": "along c", "isotope": "27Al", "quadrupole_coupling_size_MHz": 3.38, "highest_NQR_line_MHz": 0.974}}}, "structure": {"cell": {"a": 7.037, "c": 3.407}, "sites": [["Zr", "3j", 0.3247, 0.0712, 0], ["Co", "1b", 0, 0, 0.5], ["Ni", "1c", "1/3", "2/3", 0], ["Rh", "1f", "2/3", "1/3", 0.5], ["Al", "3k", 0.0864, 0.6669, 0.5]], "relaxed_in": "r²SCAN", "starting_structure": "a calculated one from the Open Quantum Materials Database"}, "ground_state": {"method": "r²SCAN", "program": "our DFT code", "energy_above_hull_meV_per_atom": 2, "magnetic_order": "ferromagnetic", "kind_of_order_is_decided_in_this_method": false}, "notes_on_the_results": {"notes": ["By Löwdin's projections, Al's p orbital along the axis of Vzz holds 0.80 electrons, and the two across it 0.86 each on average. These counts move charge from anions to cations, so they compare only between sites with like neighbours, and to about 0.03 electron. In our tests an imbalance of under 0.2 electron followed the gradient poorly.", "At Zr, Co, Ni and Rh, a coarser mesh of k-points may change the gradient by up to a quarter, or by 0.04 × 10²¹ V/m² where it is small.", "The remaining notes are on the crystal's structure and ground state.", "The magnetic order is undecided, since the lowest states are too close to rank with confidence."]}, "run_times": {"this_property": ["Our DFT code, r²SCAN single point with electric field gradients, 2 runs (9 atoms, spin-polarised): 73 s (1,539 k-points) and 2.1 min (3,456 k-points) on 16 vCPUs (AMD EPYC).", "Our DFT code, r²SCAN single point (9 atoms, 768 k-points, spin-polarised): 40 s on 16 vCPUs (AMD EPYC).", "Together these used 64 vCPU-minutes."]}}